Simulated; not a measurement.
{"formula": "Ba2In2O5", "space_group": "Ima2", "property": "self-trapping of a carrier as a small polaron", "of": {"carrier": "hole"}, "method": {"name": "r²SCAN supercell at one k-point, searched from several distortions in PBEsol, with the carrier's self-interaction avoided by taking its energy from an orbital of the distorted, neutral cell and its forces from a run with a twentieth of it, and corrected for the cell's size", "program": "VASP 6.6.1, with our DFT code for the permittivities, and pydefect 0.10.1 for the correction", "known_error": "In 34 cases in oxides and halides, of which only three were free holes, it agreed with measurement on whether a carrier traps itself."}, "notes": ["A starting distortion around a single atom was calculated for O, and for no other element.", "The remaining notes are on the crystal's structure and ground state.", "The gap of an oxide of Zn, Cd, In or tetravalent Sn in r²SCAN is often half the real one."], "caution": "The crystal's structure or ground state is in some doubt; see the notes after the results.", "values": {"trapping_energy_eV": 0.0}, "structure": {"cell": {"a": 16.709, "b": 6.135, "c": 5.983}, "sites": [["Ba", "8c", 0.1089, 0.0153, 0], ["In", "4a", 0, 0, 0.4952], ["In", "4b", 0.25, 0.5633, 0.0263], ["O", "4b", 0.25, 0.6332, 0.3687], ["O", "8c", 0.0081, 0.7459, 0.2488], ["O", "8c", 0.1371, 0.0537, 0.4742]], "relaxed_in": "r²SCAN", "starting_structure": "a calculated one from the Materials Project"}, "ground_state": {"method": "r²SCAN", "program": "our DFT code", "energy_above_hull_meV_per_atom": 1, "magnetic_order": "none"}, "notes_on_the_results": {"notes": ["The supercell has 90 atoms, and its images lie 12.6 Å apart. In that cell, at one mean-value k-point, away from Γ, VASP relaxed five starting distortions with PBEsol, and then with r²SCAN the lowest that stayed localised. In r²SCAN, at that k-point, the undistorted cell's highest filled orbital is 82% on O and 18% on In, counting only what lies within spheres about the atoms. The hole's level is the energy of the highest filled orbital of the distorted, neutral cell.", "A localised hole is only metastable, and costs 0.06 eV more than a free one at the valence-band top. So the trapping energy is given as 0, though that cost is within this method's error. Its level lies 0.56 eV above that edge, and the distortion costs 0.62 eV.", "The carrier is shared by two O, which close from 2.99 to 2.83 Å and hold 38% and 25% of its orbital.", "These energies already include pydefect's correction for the cell's small size, mostly for the ions' polarisation beyond it. It lowers the hole's energy by 0.27 eV and deepens its level by 0.53 eV, but those parts depend on the supercell, and only the totals belong to the crystal. The correction uses a high-frequency permittivity of 4.0 to 4.4 by axis, and a static permittivity of 13.0 to 16.7 by axis.", "The remaining notes are on the crystal's structure and ground state.", "Learned potentials relaxed some other structures of this formula and put them higher, and DFT didn't calculate them, so one may still be lower."]}, "run_times": {"this_property": ["Our DFT code, r²SCAN single point (18 atoms, 32 k-points): 19 s on 4 vCPUs (Intel Xeon Platinum 8375C).", "Our DFT code, r²SCAN DFPT Γ-point phonons, permittivity and Born charges with their ground state (18 atoms, 72 k-points, further k-points of its own for the field's response): 2.1 min on 16 vCPUs (Intel Xeon).", "pydefect, finite-size charge corrections, 6 runs: 3 to 4 s each on 4 vCPUs (AMD EPYC), summing to 23 s."]}}